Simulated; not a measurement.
{"step": "cyclo[C(CH2CH3)(SiI)CHCHCHCH]* → (EtCp)* + SiI*", "abbreviations": {"EtCp": "ethylcyclopentadienyl, C7H9"}, "face": "NiSi(010)", "about": "Part of a network of reactions for the thermal atomic layer deposition of NiSi on itself. The slab was cut from the crystal at rev-vdW-DF2's lattice (a = 5.156, b = 3.364, c = 5.600 Å), and is 6.7 Å thick, with its lowest 40% of atoms held and Ni and Si outermost. In rev-vdW-DF2 its surface energy is 16% above that of the lowest face that was tried, (111), at chemical potentials midway between those of the film's equilibria with its two neighbouring solids. In rev-vdW-DF2's tests of this slab with Cl, CO and an adatom, a finer k-mesh than the energies' moved an energy of adsorption by up to 0.01 eV (0.9%), a wider cell (where the site was the same) by 0.05 eV (3.9%), and more held layers by 0.03 eV (2.3%), where the percentages are of those energies' mean size. Large adsorbates in the wide cell also shift the top atoms sideways, by up to 0.5 Å, which those tests don't cover. ", "method": "Plane-wave PAW DFT in our DFT code. rev-vdW-DF2 made the structures and vibrations, from starts that learned potentials proposed, and r²SCAN+rVV10, optB88-vdW and RPBE are single points on those structures. optB88-vdW is close kin to rev-vdW-DF2, so their agreement shows little, and RPBE has no dispersion, so it binds large fragments too weakly. A star marks what is adsorbed. Each fragment is alone in its cell on a clean face, where a film that grows is crowded and rough. Energies are electronic, with no zero-point energy unless they say so. The slab is Ni40Si40, with its lowest 32 atoms held, in a cell of 1.16 nm² by 25 Å, with a dipole correction. Its k-mesh is 2×2 shifted for structures and 3×3 shifted for energies, which are extrapolated from a Gaussian smearing of 0.2 eV. Each energy had a search for lower electronic states. rev-vdW-DF2's also tested for a magnet, and the other methods have spin only where it found one. Wavenumbers are with the slab held still, so by the reduced mass the stretch of a bond to one of its atoms is too low, by up to about half where that atom is much the lighter. Reactants and products are each at their lowest found, and apart, from runs that aren't among those timed here. Atoms count as bonded within 1.22 times the sum of their covalent radii plus 0.1 Å, and hollows of different stacking aren't told apart.", "search": "The learned potential PET-MAD began 18 scans and 40 guesses with the bonds half made, and refined the lowest, which it also tried at 24 other places. Another learned potential climbed from 32 copies of the lowest tops. DFT tried 3 of the lowest paths, and a lower one may exist. Moves between sites and conformers are taken to be faster than the step. One calculator jumped between all these structures, which is the likely cause of any warning on its trajectory's energy.", "known_errors": ["Against 15 barriers of small molecules on Ru, Rh, Ir and NiAl, derived from measurements (three are those of functionals that match molecular beams, one of them RPBE), the mean absolute error was 0.41 eV (46% of the mean size) in rev-vdW-DF2, 0.50 (55%) in r²SCAN+rVV10, 0.35 (39%) in optB88-vdW and 0.16 (18%) in RPBE. On average rev-vdW-DF2 put the 7 from the gas 0.56 eV (77%) too low, the 5 splittings on the surface 0.29 eV (31%) too low and the 3 recombinations 0.28 eV (22%) too high. In rev-vdW-DF2, 29 differences between them of over 0.2 eV (0.87 on average) were 58% off, and 86% had the right sign. So rev-vdW-DF2 missed our pass mark (0.2 eV and 25%, with differences under 50% off and 85% right in sign). RPBE met it. Trends between faces are barely tested. No measured case had a halogen, a precursor or a large ligand, or was on Mo or a silicide.", "A random 162 steps were searched again on PET-MAD alone, about three times as hard and from another seed. In rev-vdW-DF2 its top was over 0.1 eV lower (about 14% of a typical barrier) in 24, and that much higher in 11. Only 10 of the lower ones were converged saddles that lead to the products, and those were at most 0.5 eV lower.", "As a test of the program alone, VASP made r²SCAN+rVV10 single points on the same structures for 1099 steps of smaller fragments without spin. Its barriers differed from our DFT code's by a mean 0.004 eV (0.6% of their mean size), and by at most 0.03."], "outcome": "The top is a saddle that was converged on DFT's forces, with a negative curvature along its mode. DFT relaxations from its two sides gave the structures before and after it. Those could stop at 0.05 eV/Å, so either may be a shelf and no true minimum.", "top_above_the_reactants_eV": {"r²SCAN+rVV10": 1.35, "optB88-vdW": 1.1, "RPBE": 0.88}, "reaction_energy_eV": {"rev-vdW-DF2": -0.43, "r²SCAN+rVV10": -0.44, "optB88-vdW": -0.39, "RPBE": -0.65, "range": "0.26 eV, 54% of their mean size (0.05 eV without RPBE)", "signs": "agree"}, "rates": {"about": "By transition-state theory, at kT/h over the highest in free energy of the top and the two sides, with no tunnelling, diffusion or count of equivalent paths. Where two fragments meet, a constant is per site, and is to be multiplied by both coverages. The adsorbate's atoms vibrate harmonically on a rigid slab, with imaginary modes and those under 50 cm⁻¹ raised to that, which understates the entropy of what is loosely bound.", "°C": [200, 300, 400], "forward": {"rev-vdW-DF2_zero_point_change_to_the_top_eV": -0.05, "rev-vdW-DF2_prefactor_over_the_top_at_300_°C_per_s": "1.3e+14", "log10_rate_constant_per_s": {"rev-vdW-DF2": [2.1, 4.3, 5.8], "r²SCAN+rVV10": [0.1, 2.7, 4.4], "optB88-vdW": [2.8, 4.9, 6.3], "RPBE": [5.1, 6.8, 8.0], "range": [5.0, 4.1, 3.6], "range_without_RPBE": [2.7, 2.2, 1.9]}}, "backward": {"rev-vdW-DF2_zero_point_change_to_the_top_eV": -0.04, "rev-vdW-DF2_prefactor_over_the_top_at_300_°C_per_s": "2.5e+14", "log10_rate_constant_per_s": {"rev-vdW-DF2": [-2.2, 0.8, 2.9], "r²SCAN+rVV10": [-4.3, -1.0, 1.4], "optB88-vdW": [-1.2, 1.6, 3.6], "RPBE": [-1.5, 1.3, 3.3], "range": [3.1, 2.6, 2.2], "range_without_RPBE": [3.1, 2.6, 2.2]}}}, "in_rev-vdW-DF2": {"apart": {"cyclo[C(CH2CH3)(SiI)CHCHCHCH]*": "Si to 1 Ni and 2 Si; I to 1 Si; C to 1 Ni; C to 1 Si (×2)", "(EtCp)*": "C to 1 Si (×3); C to 1 Ni (×2)", "SiI*": "Si to 2 Ni and 2 Si"}, "along_the_path": {"before": {"eV_against_the_top_on_the_structures_mesh": -0.24, "parting_C8–Si9_Å": 1.94, "bonded": "Si to 2 Si; I to 1 Ni; C to 1 Si; C to 1 Ni"}, "top": {"eV_against_the_top_on_the_structures_mesh": 0.0, "parting_C8–Si9_Å": 2.33, "bonded": "Si to 2 Si; I to 1 Ni; C to 1 Si"}, "after": {"eV_against_the_top_on_the_structures_mesh": -0.27, "parting_C8–Si9_Å": 3.44, "bonded": "Si to 1 Ni and 2 Si; I to 1 Ni; C to 1 Si"}}, "at_the_top": {"bonds_to_the_slab_Å": {"Si9–Si(s)": [2.28, 2.35], "I10–Ni(s)": [2.71], "C15–Si(s)": [2.0]}, "own_bonds_Å": {"C1–C5": 1.54, "C5–C8": 1.52, "C8–Si9": 2.33, "Si9–I10": 2.63, "C8–C11": 1.47, "C11–C13": 1.36, "C13–C15": 1.47, "C8–C17": 1.43, "C15–C17": 1.49}, "bader_charge_e": -0.57, "bader_charges_e": {"C1": 0.03, "C5": 0.06, "C8": -0.17, "Si9": 0.39, "I10": -0.36, "C11": -0.06, "C13": -0.04, "C15": -0.51, "C17": -0.13}, "work_function_eV": {"clean": 5.01, "with_it": 4.17}, "d_band_centre_of_the_bonded_atoms_when_clean_eV": -1.77, "largest_move_of_a_slab_atom_Å": 0.25, "wavenumbers_cm-1": "171i 13 37 51 62 72 94 115 117 167 192 221 256 287 336 341 370 531 589 595 647 745 771 790 832 867 901 938 947 1000 1026 1038 1068 1160 1181 1221 1267 1306 1327 1356 1377 1429 1442 1452 1489 2921 2930 2944 2957 3016 3017 3038 3098 3117", "structure_Å": "C1 0.00 0.00 5.17; H2 -0.76 -0.76 4.91; H3 0.77 -0.49 5.77; H4 -0.48 0.78 5.78; C5 0.61 0.62 3.90; H6 1.32 1.41 4.18; H7 -0.18 1.10 3.30; C8 1.30 -0.43 3.05; Si9 2.30 0.98 1.49; I10 4.27 2.31 2.61; C11 2.60 -1.04 3.37; H12 3.37 -0.55 3.96; C13 2.71 -2.25 2.74; H14 3.59 -2.89 2.74; C15 1.46 -2.57 2.03; H16 1.02 -3.56 2.26; C17 0.58 -1.40 2.29; H18 -0.51 -1.44 2.25; Si(s) 3.55 -0.15 -0.05; Si(s) 1.20 2.47 0.03; Ni(s) 5.00 1.66 0.09; Si(s) 1.31 -2.61 0.04"}}, "run_times": ["a search for a fragment's poses with the learned potential PET-MAD (98 atoms): 577 s on 16 vCPUs (Intel Xeon).", "a search for a step's saddles with the learned potential PET-MAD (98 atoms): 1,248 s on 16 vCPUs (Intel Xeon).", "rev-vdW-DF2 search for a saddle and its ends in our DFT code, with the learned potential PET-MAD choosing the steps, 2 runs (98 atoms): 412 to 4,401 s each on 16 vCPUs (AMD EPYC, Intel Xeon).", "rev-vdW-DF2 relaxation of a slab in our DFT code (80 atoms): 40 s on 16 vCPUs (Intel Xeon).", "rev-vdW-DF2 single point on a slab in our DFT code, with a search for lower electronic states, 3 runs (80 to 98 atoms): 38 to 545 s each on 16 vCPUs (Intel Xeon).", "r²SCAN+rVV10 single point on a slab in our DFT code, with a search for lower electronic states, 2 runs (80 to 98 atoms): 153 to 477 s each on 16 vCPUs (AMD EPYC, Intel Xeon).", "optB88-vdW single point on a slab in our DFT code, with a search for lower electronic states, 2 runs (80 to 98 atoms): 35 to 56 s each on 16 vCPUs (AMD EPYC).", "RPBE single point on a slab in our DFT code, with a search for lower electronic states, 2 runs (80 to 98 atoms): 28 to 85 s each on 16 vCPUs (AMD EPYC, Intel Xeon).", "searches for saddles and their ends with a learned potential, and not DFT (98 atoms): 22 s on one shared H100.", "rev-vdW-DF2 force constants of an adsorbate by finite differences in our DFT code, 3 runs (98 atoms): 665 to 912 s each on 16 vCPUs (AMD EPYC, Intel Xeon)."]}